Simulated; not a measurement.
{"formula": "Zr6FePd2", "space_group": "P-62m", "property": "optical response and colour of a metal", "method": {"name": "r²SCAN", "program": "dft", "known_error": "In our tests on 21 metals, its reflectance near 633 nm missed the measured one by 4 percentage points in the median, but by 19 to 28 in copper, TiN and AuAl₂, and in an earlier test by 38 in VN."}, "notes": ["The spectrum is that of independent particles, without local fields or spin–orbit coupling. The free electrons' damping isn't calculated, but taken as 0.1 eV. The transitions between bands are smeared by 0.1 eV, and their lifetimes, which would smooth peaks and dips, are left out.", "A reflectance is a flat surface's at normal incidence, and the colour is that of its mirror reflection in daylight. They and ε are means over polarisations. The film is free-standing and has that mean ε, and the sunlight is AM1.5G. The sphere is far smaller than the wavelength, and a value for a range is a mean over photon energy.", "The lowest plasmon is taken as the first energy at which ε₁ rises through zero with an ε₂ under 2, or under 5 if that zero is sharp. The strongest peak of energy loss can lie far higher. Over 8 eV ε₁ often grazes zero, so the plasmon can be many eV wide, and another zero could have counted. Its energy hasn't been tested against measurement.", "The remaining notes are on the crystal's structure and ground state.", "r²SCAN puts the magnetic metals Cr, Fe and Co too low in energy beside many of their compounds, so one that has been made can seem unstable, most of all where that element is among its competing phases."], "structure": {"cell": {"a": 7.83, "c": 3.32}, "sites": [["Zr", "3f", 0.4069, 0, 0], ["Zr", "3g", 0.7584, 0, 0.5], ["Fe", "1a", 0, 0, 0], ["Pd", "2d", "1/3", "2/3", 0.5]], "relaxed_in": "r²SCAN", "starting_structure": "a calculated one from the Alexandria database"}, "values": {"unscreened_plasma_energy_of_free_electrons_eV": 2.84, "least_unscreened_plasma_energy_over_polarisations_eV": 2.07, "polarisation_of_plasmon_and_onset": "along c", "lowest_plasmon_eV": 12.32, "interband_onset_eV": null, "reflectance_percent": {"450 nm": 54, "550 nm": 59, "633 nm": 60, "650 nm": 61}, "permittivity_at_633_nm": {"ε1": -5.8, "ε2": 23}, "interband_ε2": {"0.5 eV": 141, "0.75 eV": 78, "1 eV": 44, "1.25 eV": 37, "1.5 eV": 29, "2 eV": 22, "3 eV": 15, "5 eV": 9.4}, "plasmonic_quality_−ε1/ε2_at_633_nm": 0.25, "colour_CIELAB": {"L*": 81, "a*": 0, "b*": 4, "C*": 4}, "sunlight_absorbed_by_an_opaque_piece_percent": 36, "daylight_through_a_10_nm_film_percent": 22, "width_of_hyperbolic_range_eV": 0.0, "absorption_of_a_small_sphere_in_water_um2_per_um3": {"400 to 700 nm": 14, "700 to 1350 nm": 4.4}, "mean_interband_ε2_from_800_to_2500_nm": 59}, "ground_state": {"method": "r²SCAN", "program": "dft", "energy_above_hull_meV_per_atom": 100, "magnetic_order": "none"}, "notes_on_the_results": {"notes": ["The free electrons' plasma energy is 2.84 eV (2.1 across c and 3.9 along c). The plasmon is given for light polarised along c, where the crystal conducts best. With the transitions between bands, the lowest plasmon lies at 12.32 eV, where that polarisation's ε₁ rises through zero and ε₂, with the free electrons' part, is 1.2.", "For light polarised along c, the ε₂ of the transitions between bands is already over 1 at 0.3 eV, the lowest energy that is looked at, so no onset is given. A clear window, in which it stays under 1 just above the plasmon, is looked for only where the plasmon lies under 5 eV.", "At 633 nm, by axis, ε is −1.5 + 21i across c and −14 + 26i along c. Depending on the polarisation, it reflects 56% across c and 69% along c, a contrast of 14 points by the unrounded values.", "The absorption of a small sphere of it in water has no strong, clear peak between 0.5 and 5 eV, but rises to 57 μm² per μm³ by 5 eV. The sphere's plasmon needs ε₁ near −3.5 and a small ε₂.", "From 0.3 eV, the lowest energy that is looked at, to 0.56 eV, ε₁ is negative for one polarisation and positive for another, and that is the widest of several such stretches. But to count as hyperbolic it has to be larger in size than ε₂ in both, and no such range is 0.05 eV wide. Within that stretch it comes nearest at 0.35 eV, where ε is 42 + 142i across c and −65 + 212i along c."]}, "run_times": {"this_property": ["r²SCAN single point with independent-particle optics (9 atoms, 468 k-points, 161 bands, k·p interpolation between the k-points): 2.1 min on 4 vCPUs (AMD EPYC)."]}}